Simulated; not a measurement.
{"formula": "SrAgAsO4", "space_group": "Cmcm", "property": "point defect", "of": {"defect": "Cr on As's site"}, "method": {"name": "DD-RSH-CAM supercell at one k-point, with the atoms held where r²SCAN left them after a search in PBEsol, and corrected for its size", "program": "Our DFT code for the hybrid's energies, with VASP 6.6.1 for the search and the defect's orbitals, our DFT code for the band gap and the permittivities, and pydefect 0.10.1 for the correction", "known_error": "Only four levels of V to Ni in semiconductors were checked, which were 0.5 eV from measured ones on average and up to 1.2. Those checks against measurement, and any on this hybrid's levels in the notes, took its energies from VASP, and weren't repeated with our DFT code's, which are used here."}, "notes": ["Charges from +1 to −1 were calculated, in a supercell of 84 atoms whose images lie 9.7 Å apart. There, at one mean-value k-point, away from Γ, VASP relaxed 15 defect structures with PBEsol, and then, with r²SCAN, the best at each charge that the defect held. A relaxation stops, often at its first step in the second functional, once it is predicted to gain under 4 meV more in the first or 8 meV in the second, and that gain is counted. One that runs out of steps may have up to 50 meV left. The size correction (after Kumagai and Oba) uses a static permittivity of 7.4 to 13.7 by axis.", "Where Cr has a partly filled d or f shell, its levels are less sure, since its structures and spins come from semilocal functionals, and a hybrid too can misplace such a shell.", "Only the nearest neighbours are listed, so longer bonds may be left out.", "In our tests on nine oxides of Zn, Cd or main-group metals, DD-RSH-CAM's gap was always wider than the measured one, by 0.7 eV on average. So this gap may be too wide, and levels may lie nearer one edge or both than is given.", "The remaining notes are on the crystal's structure and ground state.", "r²SCAN puts Cu's and Ag's filled d levels too high, so such a compound's gap is typically 0.8 to 1.5 eV too narrow, and can close."], "caution": "Some of these results are doubtful; see the notes after them.", "values": {"host_band_gap_eV": 5.07, "stable_charges": [1, 0, -1], "transition_levels": [{"charges": "+1/0", "above_valence_band_eV": 1.68, "below_conduction_band_eV": 3.38}, {"charges": "0/-1", "above_valence_band_eV": 2.76, "below_conduction_band_eV": 2.3}]}, "structure": {"cell": {"a": 6.1, "b": 9.677, "c": 7.206}, "sites": [["Ag", "4c", 0, 0.3146, 0.25], ["Sr", "4a", 0, 0, 0], ["As", "4c", 0, 0.647, 0.25], ["O", "8f", 0, 0.2521, 0.5593], ["O", "8g", 0.2231, 0.541, 0.25]], "relaxed_in": "r²SCAN", "starting_structure": "a calculated one, made by putting other elements into a structure from the Materials Project or the Crystallography Open Database and relaxing it with the learned potential PET-OMat"}, "ground_state": {"method": "r²SCAN", "program": "our DFT code", "energy_above_hull_meV_per_atom": 37, "magnetic_order": "none"}, "notes_on_the_results": {"notes": ["VASP then ran DD-RSH-CAM on three of the defect's structures and on the perfect cell, with the atoms held. Those are the states that were stable in r²SCAN or might become so, with any other spin that lay lowest in PBEsol but that neither of the two could hold, and the hybrid hasn't tested any other charge. The valence-band top is the perfect cell's highest level, moved by r²SCAN's step from its k-point to the true top, and the gap of 5.1 eV is DD-RSH-CAM's by our DFT code. DD-RSH-CAM's share of exact exchange falls from 100% at short range to 29% at long range, which is the inverse of the crystal's electronic permittivity, and is half way between at 0.3 Å. Our DFT code then ran each of VASP's DD-RSH-CAM supercells again, with its own PAW files, starting from VASP's spins, and sought no other spin. The hybrid's energies and forces, the potentials for its size corrections and the perfect cell's levels are all our DFT code's. VASP's runs give only the shapes and heights of the defect's orbitals, which decide whether a state counts, and the atoms' shares of the spin.", "As the Fermi level rises through the gap, the defect's charge goes from +1 to 0, then −1. (+1/0) lies 1.68 eV above the valence-band top and 3.38 eV below the conduction-band bottom. (0/−1) lies 2.76 eV above the valence-band top and 2.30 eV below the conduction-band bottom.", "Counting from the valence-band top, the study from r²SCAN's energies, in HSE06's gap of 3.1 eV, has (+1/0) at 1.85 eV; (0/−1) at 2.75 eV. That puts (+1/0) 1.27 eV and (0/−1) 0.37 eV below HSE06's conduction-band bottom. That study's figures are by VASP.", "At a charge of +1, it has 4 O at 1.66 Å, where As had 4 O at 1.69 Å. At a charge of 0, with one unpaired electron and 84% of the atoms' spin on one Cr, it has 4 O at 1.68 to 1.73 Å, where As had 4 O at 1.69 Å. At a charge of −1, with two unpaired electrons and 99% of the atoms' spin on one Cr, it has 4 O at 1.76 to 1.79 Å, where As had 4 O at 1.69 Å.", "At a charge of +1, DD-RSH-CAM leaves a force of 1.6 eV/Å, net of any in the perfect cell, on an atom, so that state might gain up to some tenths of an eV by relaxing."]}, "run_times": {"this_property": ["Our DFT code, r²SCAN DFPT permittivity and Born charges with their ground state (14 atoms, 72 k-points, further k-points of its own for the field's response): 13 s on 16 vCPUs (AMD EPYC).", "Our DFT code, RPA@r²SCAN dielectric matrix at one q-point with its ground state (14 atoms, 4 k-points, 887 empty bands, 150 eV screening cutoff): 36 s on 16 vCPUs (Intel Xeon).", "Our DFT code, DD-RSH-CAM single point (14 atoms, 48 k-points): 62 s on 16 vCPUs (Intel Xeon).", "Our DFT code, DD-RSH-CAM's screened stand-in single point with band energies (14 atoms, 48 k-points, bands at 3 k-points): 93 s on 16 vCPUs (Intel Xeon).", "Our DFT code, r²SCAN single point (14 atoms, 48 k-points): 7 s on 4 vCPUs (Intel Xeon).", "Our DFT code, HSE06 single point with band energies (14 atoms, 48 k-points, bands at 3 k-points): 52 s on 16 vCPUs (AMD EPYC).", "Our DFT code, r²SCAN single point with band energies (14 atoms, 90 k-points, bands at 4 k-points): 12 s on 4 vCPUs (Intel Xeon).", "Our DFT code, r²SCAN DFPT Γ-point phonons, permittivity and Born charges with their ground state (14 atoms, 72 k-points, further k-points of its own for the field's response): 6.0 min on 4 vCPUs (AMD EPYC 7R43).", "pydefect, finite-size charge corrections, 17 runs: 2 to 5 s each on 4 vCPUs, summing to 47 s.", "Our DFT code, DD-RSH-CAM single point of a supercell, 4 runs (84 atoms, 1 k-point): from 20 min to 48 min (spin-polarised) on 4 vCPUs (Intel Xeon), summing to 2.2 h.", "Its runs, timed or not, include those on the perfect crystal, and the semilocal search for the defect's structures."]}}